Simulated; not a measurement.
{"formula": "Sr2As", "space_group": "I4/mmm", "property": "surface energy and work function", "of": {"face": "(0 0 1)", "termination": "Sr, with As at 0.80 Å beneath it as cut"}, "method": {"name": "r²SCAN+rVV10 on a slab", "program": "dft", "known_error": "In our r²SCAN tests, work functions were 0.2 eV too low on average and up to 0.7 (37 faces of 16 crystals), and five elements' mean surface energies within 21% of measurement; compounds' are untested."}, "notes": ["Those differ slightly, which adds to the error of any difference between the runs, and can by itself fail a check.", "The surface stress is rough: in our test on one face of a metal, it went from 0.8 to 1.9 N/m with the mesh and the thickness.", "The cut breaks 8.7 Sr–As (3.12 Å) bonds per nm², for the two new faces together.", "The slab is bare and stoichiometric. A learned potential (PET-OMat) chose its cut and starting positions, from which r²SCAN+rVV10 relaxed it. A reconstruction may have been missed, and no other thickness was tried."], "structure": {"cell": {"a": 4.798, "c": 16.828}, "sites": [["Sr", "4c", 0, 0.5, 0], ["Sr", "4e", 0, 0, 0.181], ["As", "4e", 0, 0, 0.3663]], "relaxed_in": "r²SCAN+rVV10", "starting_structure": "a calculated one from the Materials Project", "slab": {"atoms": 12, "thickness_A": 16.8, "surface_cell": {"a": 4.8, "b": 4.8, "gamma": 90.0}}}, "values": {"surface_energy_J_per_m2": 0.65, "work_function_eV": 1.72, "tensile_surface_stress_averaged_over_directions_N_per_m": 1.1, "outer_atoms_move_out_from_slab_middle_A": {"Sr": -0.04}}, "ground_state": {"method": "r²SCAN+rVV10", "program": "dft", "energy_above_hull_meV_per_atom": 87, "magnetic_order": "none"}, "notes_on_the_results": {"notes": ["Another cut of this face gives 0.64 J/m²."]}, "run_times": {"this_property": ["The learned potential PET-OMat, first guess at the structure, which DFT may not use (6 atoms): 7 s on 4 vCPUs (Intel Xeon).", "The learned potential PET-OMat, screening and relaxations of candidate slabs, 3 runs (at most 112 atoms): from 29 s (1 face) to 5.7 min (12 faces) on 16 vCPUs (AMD EPYC), summing to 7.0 min.", "r²SCAN+rVV10 relaxation in a fixed cell (30 atoms, 36 k-points, cell with vacuum, 7 steps): 1.9 min on 16 vCPUs (AMD EPYC).", "r²SCAN+rVV10 single point (30 atoms, 64 k-points, cell with vacuum): 5 s on one H100 GPU.", "r²SCAN+rVV10 single point, 4 runs: from 27 s (6 atoms, 1,152 k-points) to 1.8 min (12 atoms, 720 k-points) on 4 vCPUs, summing to 3.8 min.", "r²SCAN+rVV10 relaxation in a fixed cell (18 atoms, 32 k-points, cell with vacuum, 13 steps): 14 min on 16 vCPUs (AMD EPYC).", "r²SCAN+rVV10 single point, 2 runs (cell with vacuum): 19 s (12 atoms, 144 k-points) and 2.1 min (18 atoms, 72 k-points) on 16 vCPUs (AMD EPYC).", "r²SCAN+rVV10 relaxation in a fixed cell, 3 runs (cell with vacuum): from 11 s (12 atoms, 64 k-points, 4 steps) to 93 s (24 atoms, 32 k-points, 7 steps) on 16 vCPUs (AMD EPYC), summing to 3.2 min.", "r²SCAN+rVV10 single point, 3 runs: from 41 s (12 atoms, 576 k-points) to 67 s (36 atoms, 48 k-points, cell with vacuum) on 16 vCPUs (AMD EPYC), summing to 2.8 min.", "Together these used 8.5 vCPU-hours and 5 s of an H100.", "These runs were for 5 cuts of its faces together."]}}